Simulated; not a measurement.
{"formula": "Ir2ZnB", "space_group": "Cmcm", "property": "Mössbauer parameters", "of": {"nucleus": "193Ir"}, "method": {"name": "r²SCAN", "program": "dft", "known_error": "These runs use's own PAW data, which differ from the ground state's."}, "notes": ["Spin–orbit coupling is left out, which can move the gradients at and beside Ir. In our tests it moved some heavy elements' by next to nothing, and Bi's in Bi₂Se₃ by over half."], "values": {"sites": {"Ir": {"isomer_shift_mm_per_s": -0.78, "quadrupole_splitting_mm_per_s": -1.95, "Vzz_1e21_V_per_m2": -11.5, "asymmetry": 0.79, "Vzz_axis": "along c"}}}, "structure": {"cell": {"a": 2.879, "b": 11.888, "c": 5.687}, "sites": [["Ir", "8f", 0, 0.1469, 0.0016], ["Zn", "4c", 0, 0.5022, 0.25], ["B", "4c", 0, 0.2868, 0.25]], "relaxed_in": "r²SCAN", "starting_structure": "a calculated one from the Alexandria database"}, "ground_state": {"method": "r²SCAN", "program": "dft", "energy_above_hull_meV_per_atom": 5, "magnetic_order": "none"}, "notes_on_the_results": {"notes": ["The parameters are for atoms at rest. Velocities are for the γ ray of 73 keV. The splitting has the sign of eQVzz, for the ground level's tabulated quadrupole moment Q of +751 mb (Stone, IAEA, INDC(NDS)-0833, 2021).", "By Löwdin's projections in the DFT code, Ir's d orbitals hold 8.08 electrons, and dxy + dx²−y² − (dxz + dyz)/2 − dz² is +0.13, with z along the axis of Vzz. These counts move charge from anions to cations, so they compare only between sites with like neighbours, and to about 0.03 electron. A positive imbalance makes Vzz more positive, but uneven p orbitals, which aren't counted, often outweigh it.", "The isomer shift is against Ir metal, from the density at the nucleus by a straight line that is fitted to the measured shifts of 7 sites. So few sites make the known error itself unsure, and five of them are complex ions, which we calculated in salts of our own choice."]}, "run_times": {"this_property": ["r²SCAN single point with electric field gradients (8 atoms, 4,320 k-points): 67 s on 4 vCPUs (Intel Xeon).", "r²SCAN single point with electric field gradients on a coarser k-mesh as a check (8 atoms, 2,160 k-points): 51 s on 4 vCPUs (Intel Xeon).", "r²SCAN single point (8 atoms, 1,120 k-points): 27 s on 4 vCPUs (AMD EPYC).", "Together these used 9.7 vCPU-minutes."]}}